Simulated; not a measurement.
{"formula": "Y2CuZn2", "space_group": "Immm", "property": "electric field gradients and quadrupole couplings", "method": {"name": "r²SCAN", "program": "dft", "known_error": "In our tests on 74 crystals, 83 quadrupole couplings of various elements lay typically 10% from the measured ones, and within 25% four times in five, though small ones can be far off."}, "notes": ["The gradients are for atoms at rest. Vzz is the tensor's principal value of largest size. A coupling is the size of eQVzz/h, for the isotope's tabulated quadrupole moment Q (Stone, IAEA, INDC(NDS)-0833, 2021)."], "caution": "Some of these results are doubtful; see the notes after them.", "structure": {"cell": {"a": 4.29, "b": 5.217, "c": 9.093}, "sites": [["Y", "4i", 0, 0, 0.3054], ["Cu", "2b", 0, 0.5, 0.5], ["Zn", "4g", 0, 0.2499, 0]], "relaxed_in": "r²SCAN", "starting_structure": "a calculated one from the Alexandria database"}, "values": {"sites": {"Y": {"Vzz_1e21_V_per_m2": 2.24, "asymmetry": 0.27}, "Cu": {"Vzz_1e21_V_per_m2": -1.41, "asymmetry": 0.49, "Vzz_axis": "along a", "isotope": "63Cu", "quadrupole_coupling_size_MHz": 7.5, "highest_NQR_line_MHz": 3.9}, "Zn": {"Vzz_1e21_V_per_m2": -2.32, "asymmetry": 0.67, "isotope": "67Zn", "quadrupole_coupling_size_MHz": 6.83, "highest_NQR_line_MHz": 1.91}}}, "ground_state": {"method": "r²SCAN", "program": "dft", "energy_above_hull_meV_per_atom": 85, "magnetic_order": "none"}, "notes_on_the_results": {"notes": ["By Löwdin's projections, Cu's d orbitals hold 9.73 electrons, and dxy + dx²−y² − (dxz + dyz)/2 − dz² is 0.00, with z along the axis of Vzz. These counts move charge from anions to cations, so they compare only between sites with like neighbours, and to about 0.03 electron. A positive imbalance makes Vzz more positive, but uneven p orbitals, which aren't counted, often outweigh it.", "At Y and Zn, a coarser mesh of k-points may change the gradient by up to a quarter, or by 0.04 × 10²¹ V/m² where it is small."]}, "run_times": {"this_property": ["r²SCAN single point with electric field gradients (5 atoms, 4,000 k-points): 9 s on 16 vCPUs (AMD EPYC).", "r²SCAN single point with electric field gradients (5 atoms, 2,000 k-points): 47 s on 4 vCPUs (Intel Xeon).", "r²SCAN single point (5 atoms, 864 k-points): 26 s on 4 vCPUs (Intel Xeon).", "Together these used 7.3 vCPU-minutes."]}}